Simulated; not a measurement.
{"property": "capture of carriers at a defect's level", "host": "diamond", "formula": "C", "space_group": "Fd-3m", "defect": "N on a site of C next to Si on a site of C", "symbol": "N_C–Si_C", "level": "(0/-1)", "series": ["Capture at the levels of N_C–Si_C in diamond", "Capture at the (0/-1) level of N_C in diamond, alone and with a neighbouring defect", "Capture at the (0/-1) level of Si_C in diamond, alone and with a neighbouring defect"], "method": "Every value is calculated by DFT, and not measured, in our plane-wave PAW DFT code. Each is under its method's name: the screened hybrid HSE06; DD-r²SCAN, which is r²SCAN with a share of 1/ε∞ = 0.173 of unscreened exact exchange; the middle-range hybrid HISS; or plain r²SCAN, whose gap is too narrow. The cell has 216 sites, on r²SCAN's lattice, with a shifted 2×2×2 k-mesh and smooth cutoffs centred on 480 eV (HSE06 and HISS) and 510 eV (DD-r²SCAN and r²SCAN). Each charge's start came from a search of many sites, shapes and spins in r²SCAN and HSE06, on an earlier build. HSE06 relaxed those starts. To find two states that a downhill path joins, one charge's structure is then given the other charge and relaxed. Each method relaxed both states at those spins, and followed each along the line through the minima, with closed shells kept unpolarised. Lower electronic states were searched for at both minima's structures, and not at the other points. The points take a looser SCF tolerance than the default, which moved a test's energy by under 0.2 meV. Where the carrier leaves its orbital on the defect, the difference of the two curves is extended as a straight line. Levels have Kumagai and Oba's correction (Phys. Rev. B 89, 195205), and count from that method's own band edges. Cross-sections follow Alkauskas, Yan and Van de Walle (Phys. Rev. B 90, 075202), on each method's anharmonic curves. All take HSE06's electron–phonon coupling with the bands within 26 meV of the edge, uncorrected for the cell's charge, and a point charge's Sommerfeld factor at HSE06's harmonic mean mass. That analysis is by our own code. There is no spin–orbit coupling, dispersion term, vibrational entropy or narrowing of the gap by vibrations.", "lab_check": {"result": "This kind missed most of the marks that were set before it was compared with measurements. Only its levels passed. The figures are HSE06's, mostly for Si, Ge and GaN, and no gate oxide or silicon nitride was checked.", "levels": "Passed in HSE06 and DD-r²SCAN, and missed in the other two. 55 of 57 were found, and missed by 0.13 eV on average (10% of the gap), and by up to 0.67. DD-r²SCAN's missed by 0.13, HISS's by 0.18 and r²SCAN's by 0.28. Differences within a host missed by 0.14 eV, which is 90% of their mean size, though those over 0.2 eV had the right sign in 93% of pairs. The only three in oxides (Ga₂O₃ and ZnO) were all about 0.4 eV too shallow (34 to 71% of their depth). HSE06's gaps of GaN and AlN are 8% too narrow, and the other hybrids' 5 to 16% too wide. Oxides' gaps may be further off.", "relaxation_energies": "Missed. 20 were too large by 0.17 eV on average (53% of the measured mean), as an offset and not a factor, and the other hybrids' were larger still. In GaN about 0.07 eV of that comes from how the measured ones are defined. Changes within a host were good to 28%, and those over 0.1 eV had the right sign in 96% of pairs. Ten phonon energies were 37% too low, largely as they leave out the ions beyond the cell.", "light": "Missed. All 16 energies were too low, by 0.45 eV on average (17%; DD-r²SCAN's missed by 12% and HISS's by 11%) and by up to 1.3 in ZnO, though changes over 0.2 eV within a host all had the right sign. Ten widths in GaN were within 11% on average, but their order was unreliable.", "cross_sections": "Missed badly. 30 of 44 got a value. The 16 that release under three times their relaxation energy were off by a median factor of 10, and by up to 10⁵. The other 14 were off by a median factor of about 6,000, and by up to 10¹⁰ or more, nearly all too low, as were all 7 at attractive centres.", "barriers": "Missed. The cross-sections' own had a value for only 11, which missed by 0.02 eV on average, or as much as their size. Of the 16 classical barriers on the curves, 8 were under 0.1 eV, and the rest were 0.12 to 2.3 eV. So a high barrier or a small cross-section here doesn't show that the real capture is slow."}, "known_error": "A random sample, of 69 levels of 25 defects, was repeated in HSE06 in a cell about twice as large, at one k-point. In gaps over 2 eV the levels moved by 0.3% of the gap on average, the relaxation energies by 1.5% of their mean and the barriers by 5% of theirs. In narrower gaps those were 1.3%, 7% and 27%, the last mostly in a few cases. Cross-sections typically moved under twofold, but at worst by over 10⁵ (in Ge). By the later, fuller set of those repeats, about one in nine distances between the minima, and one in seven Huang–Rhys factors, moved by 10% or more. Searching 26 crossings in all coordinates changed their barriers by about 20% of their mean, and lowered 5 by over 0.1 eV. In a small cell, VASP's HSE06 repeated 172 sums of the two relaxation energies to 0.3% of their mean in the wider gaps, and to 0.5% in the narrower. In one more it ended in another electronic state, and was 55% higher. A barrier that rests on an extended curve is rough. Searching 61 defects again, with three times the random moves, found a lower state at 7 of their 183 stable charges (4%).", "definitions": "Q is the mass-weighted distance along the straight line from the higher charge's minimum (x = 0) to the lower's (x = 1). A charge's relaxation energy is its energy at the other's structure above its own minimum. Its phonon energy is from the cell's curvature along Q about that minimum, and its Huang–Rhys factor counts the phonons in its relaxation. A barrier on the curves is the least classical energy at which the two states meet, with the carrier at its band's edge. Tunnelling or a crossing off the line can make a real activation energy far lower, and a repulsive centre's field adds to it. Marcus's is (released − λ)²/4λ, for the mean relaxation energy λ, where the two are within twofold. A capture is inverted if it releases more than the final charge's relaxation energy. Light's energies are vertical ones, between the level and that band's edge. They're given where they lie in the gap and both charges keep the carrier on the defect, and don't show that it glows. A width is at half height, for a Gaussian. It takes one vibration along the line for all those in the cell, and so is narrower than they would give wherever soft and stiff ones both take part. A cross-section is for direct capture by many phonons alone, into one final structure, and is the coefficient over √(3kT/m), with the density-of-states mass. It leaves out capture through excited or hydrogen-like states, other vibrations, Auger capture and light, so a real one can be far larger. The carrier is taken to be in its band, though many oxides trap holes by themselves. A host's atom between the sites, with an empty site beside it, has sometimes just swung aside by about 1 Å, with its bonds whole. A small v is a vacancy.", "notes_with_values_in_HSE06_unless_they_name_another_method": ["Some of these results are doubtful; see the notes after them."], "band_gap_eV": {"HSE06": 5.3, "DD-r²SCAN": 5.59, "HISS": 6.02, "r²SCAN": 4.36}, "level_above_valence_band_eV": {"HSE06": 4.19, "DD-r²SCAN": 4.42, "HISS": 4.7, "r²SCAN": 3.71}, "distance_between_the_minima_u½Å": {"HSE06": 1.73, "DD-r²SCAN": 1.7, "HISS": 1.71, "r²SCAN": 1.57}, "longest_move_of_an_atom_Å": {"HSE06": 0.25, "DD-r²SCAN": 0.24, "HISS": 0.25, "r²SCAN": 0.23}, "states": [{"charge": 0, "net_spin_μB": 1, "structure_in_HSE06": "One Si lies on a 4-fold site of C, with 1 N at 1.65 Å and 3 C at 1.73 to 1.74 Å. One N lies 0.31 Å from a 4-fold site of C, with 2 C at 1.43 Å and 1 Si at 1.65 Å. Those two atoms are 1.65 Å apart.", "relaxation_energy_eV": {"HSE06": 1.03, "DD-r²SCAN": 1.04, "HISS": 1.12, "r²SCAN": 0.88}, "phonon_energy_meV": {"HSE06": 58, "DD-r²SCAN": 59, "HISS": 61, "r²SCAN": 58}, "Huang_Rhys_factor": {"HSE06": 18.0, "DD-r²SCAN": 18.0, "HISS": 18.0, "r²SCAN": 15.0}}, {"charge": -1, "net_spin_μB": 0, "structure_in_HSE06": "One Si lies on a 4-fold site of C, with 1 N at 1.62 Å and 3 C at 1.75 to 1.83 Å. One N lies 0.55 Å from a 4-fold site of C, with 2 C at 1.38 Å and 1 Si at 1.62 Å. Those two atoms are 1.62 Å apart.", "relaxation_energy_eV": {"HSE06": 0.55, "DD-r²SCAN": 0.54, "HISS": 0.6, "r²SCAN": 0.44}, "phonon_energy_meV": {"HSE06": 44, "DD-r²SCAN": 44, "HISS": 45, "r²SCAN": 43}, "Huang_Rhys_factor": {"HSE06": 13.0, "DD-r²SCAN": 12.0, "HISS": 13.0, "r²SCAN": 10.0}}], "electron_capture": {"reaction": "N_C–Si_C(0) + e⁻ → N_C–Si_C(-1)", "centre": "neutral", "energy_released_eV": {"HSE06": 1.1, "DD-r²SCAN": 1.16, "HISS": 1.32, "r²SCAN": 0.64}, "barrier_on_the_curves_eV": {"DD-r²SCAN": "not found, as the level stops moving", "r²SCAN": 0.08}, "Marcus's_barrier_eV": {"HSE06": 0.03, "DD-r²SCAN": 0.04, "HISS": 0.06}, "emitted_light_eV": {"HSE06": 0.56, "DD-r²SCAN": 0.63, "HISS": 0.73, "r²SCAN": 0.21}, "its_width_at_0_K_eV": {"HSE06": 0.28, "DD-r²SCAN": 0.28, "HISS": 0.31}, "absorbed_light_that_frees_the_carrier_eV": {"HSE06": 2.13, "DD-r²SCAN": 2.21, "HISS": 2.44, "r²SCAN": 1.52}, "direct_multiphonon_cross_section_at_300_K_cm²": {"HSE06": 6.1e-18, "HISS": 2.7e-19, "r²SCAN": 4.8e-15}, "its_range_among_the_hybrids_in_decades": 1.4, "in_HSE06": {"coupling_eV_per_u½Å": 0.05, "coupling_taken_at": "N_C–Si_C(-1)", "Sommerfeld_factor_at_300_K": 1.0, "coefficient_at_300_K_cm³_per_s": 1e-10, "cross_section_cm²": {"150 K": 4.9e-18, "450 K": 1e-17}, "its_activation_energy_near_300_K_eV": 0.03}}, "hole_capture": {"reaction": "N_C–Si_C(-1) + h⁺ → N_C–Si_C(0)", "centre": "attractive", "energy_released_eV": {"HSE06": 4.19, "DD-r²SCAN": 4.42, "HISS": 4.7, "r²SCAN": 3.71}, "barrier_rests_on_an_extended_curve_in": "HSE06, DD-r²SCAN, HISS and r²SCAN", "barrier_on_the_curves_eV": {"HSE06": "over 2.5", "DD-r²SCAN": "over 2.5", "HISS": "over 2.5", "r²SCAN": "over 2.5"}, "Marcus's_barrier_eV": {"HSE06": "over 2.5", "DD-r²SCAN": "over 2.5", "HISS": "over 2.5"}, "emitted_light_eV": {"HSE06": 3.17, "DD-r²SCAN": 3.38, "HISS": 3.58, "r²SCAN": 2.83}, "its_width_at_0_K_eV": {"HSE06": 0.57, "DD-r²SCAN": 0.59, "HISS": 0.62, "r²SCAN": 0.55}, "absorbed_light_that_frees_the_carrier_eV": {"HSE06": 4.74, "DD-r²SCAN": 4.96, "HISS": 5.29, "r²SCAN": 4.15}, "doubts_on_the_cross_section": "In HSE06 the capture releases over three times its relaxation energy, where one vibration gives far too little, and other routes usually take over. An attractive centre often captures much faster through its hydrogen-like states.", "direct_multiphonon_cross_section_at_300_K_cm²": {"HSE06": "under 1e-24", "DD-r²SCAN": "under 1e-24", "HISS": "under 1e-24", "r²SCAN": "under 1e-24"}, "in_HSE06": {"coupling_eV_per_u½Å": 0.057, "coupling_taken_at": "N_C–Si_C(0)", "Sommerfeld_factor_at_300_K": 16.0}}, "agreement_between_methods": {"the_level_lies": {"in the gap's upper half": "HSE06, DD-r²SCAN, HISS and r²SCAN"}, "the_lower_barrier_on_the_curves_is": {"the electron's": "HSE06, HISS and r²SCAN"}, "the_electron's_capture_is": {"inverted": "HSE06, DD-r²SCAN, HISS and r²SCAN"}, "the_hole's_capture_is": {"inverted": "HSE06, DD-r²SCAN, HISS and r²SCAN"}, "range_of_λ_among_the_hybrids_as_percent_of_its_mean": 9}, "atoms_in_HSE06": {"orbital_that_takes_the_carrier": "By Löwdin's projections at x = 0.5 and one k-point, which can make like atoms differ, it has 50% on C6 (mostly p) and 19% on N1 (mostly p), and 5% on the half of the atoms that is furthest from the defect.", "bonds_and_near_distances_that_change_most_Å_from_0_to_-1": ["N1–C6 2.04 → 2.21", "C5–Si1 1.735 → 1.830", "C6–C8 1.492 → 1.550", "C2–N1 1.435 → 1.378", "C1–N1 1.435 → 1.378", "Si1–N1 1.648 → 1.618", "C1–C7 1.578 → 1.608"], "columns": "atom | place at x = 0, in Å from the defect's middle | move to x = 1, in Å | moments at x = 0 and 1, in μB", "nearest_atoms": ["Si1 | 0.41 -0.58 0.41 | -0.15 0.01 -0.15 | 0.02 0.00", "N1 | -0.41 0.58 -0.41 | 0.08 0.22 0.08 | 0.17 0.00", "C1 | -1.33 1.26 0.45 | 0.01 0.07 0.01 | 0.01 0.00", "C2 | 0.45 1.26 -1.33 | 0.01 0.07 0.01 | 0.01 0.00", "C3 | 1.41 -1.59 -0.57 | -0.01 0.00 -0.01 | 0.00 0.00", "C4 | -0.57 -1.59 1.41 | -0.01 0.00 -0.01 | 0.00 0.00", "C5 | 1.44 0.38 1.44 | -0.05 -0.04 -0.05 | 0.00 0.00", "C6 | -1.49 -0.79 -1.49 | 0.10 -0.05 0.10 | 0.46 0.00", "C7 | -2.22 0.28 1.32 | 0.01 0.00 -0.01 | 0.00 0.00", "C8 | -2.24 0.25 -2.24 | 0.06 -0.03 0.06 | 0.03 0.00"]}, "curves_in_HSE06": {"columns": "x | Q in u½Å | the cell's energy in eV above its own minimum, of N_C–Si_C(0) | of N_C–Si_C(-1). Brackets mark a point that the curve leaves out, as one charge's electrons are changing their state there or before it, and a dash one that wasn't obtained.", "points": ["-1.37 | -2.37 | 2.602 | 3.719", "-1.02 | -1.76 | 1.408 | 2.523", "-0.68 | -1.18 | 0.614 | 1.649", "-0.35 | -0.61 | 0.157 | 1.016", "0.00 | 0.00 | 0.000 | 0.549", "0.25 | 0.43 | 0.072 | 0.317", "0.50 | 0.87 | 0.277 | 0.148", "0.75 | 1.30 | 0.599 | 0.040", "1.00 | 1.73 | 1.027 | 0.000", "1.48 | 2.56 | 2.117 | 0.187", "1.83 | 3.17 | (3.100) | 0.644", "2.18 | 3.76 | (4.130) | 1.439", "2.51 | 4.34 | – | 2.641"]}, "host_crystal": {"primitive_cell_Å": ["0.0000 1.7799 -1.7799", "-1.7799 -1.7799 0.0000", "0.0000 1.7799 1.7799"], "supercell_matrix": [[-3, 0, 3], [-3, 0, -3], [-3, -6, -3]], "nearest_image_Å": 10.7, "means_over_directions_in_r²SCAN": {"optical_permittivity": 5.78, "static_permittivity": 5.78}, "masses_of_one_band_and_valley_in_HSE06": {"electron": {"density_of_states": 0.48, "harmonic_mean": 0.37}, "hole": {"density_of_states": 0.61, "harmonic_mean": 0.33}}}, "notes_on_the_results": {"notes_with_values_in_HSE06_unless_they_name_another_method": ["In DD-r²SCAN the level stops moving along the line before it reaches the conduction band. An excited state, which an extended curve may follow, or other motions could still take it there, so this doesn't show that electrons are captured slowly."]}, "run_times": ["HSE06 relaxation and search for lower electronic states in our DFT code, 3 runs (216 atoms): 28 to 43 s each on one H100.", "HSE06 in our DFT code: both charges' relaxations, the points of both curves, and the searches for lower electronic states (216 atoms): 296 s on one H100.", "HSE06 relaxation of the perfect supercell, and band edges in the primitive cell, in our DFT code (216 atoms): 11 s on one H200.", "HSE06 electron–phonon couplings with the band edges in our DFT code (216 atoms): 138 s on one H100.", "DD-r²SCAN in our DFT code: both charges' relaxations, the points of both curves, and the searches for lower electronic states (216 atoms): 279 s on one H100.", "DD-r²SCAN relaxation of the perfect supercell, and band edges in the primitive cell, in our DFT code (216 atoms): 16 s on one H200.", "HISS in our DFT code: both charges' relaxations, the points of both curves, and the searches for lower electronic states (216 atoms): 275 s on one H100.", "HISS relaxation of the perfect supercell, and band edges in the primitive cell, in our DFT code (216 atoms): 32 s on one H200.", "r²SCAN in our DFT code: both charges' relaxations, the points of both curves, and the searches for lower electronic states (216 atoms): 1,865 s on 32 vCPUs (AMD EPYC 9755).", "r²SCAN relaxation of the perfect supercell, and band edges in the primitive cell, in our DFT code (216 atoms): 22 s on 32 vCPUs (AMD EPYC)."]}